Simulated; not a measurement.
{"series": "Fluorite oxides with 1 Mg on cation sites and 1 anion vacancy, in a cell of 32 formula units, as a (001) film at 0% strain", "what_changes": "the host", "about": "These values are gathered from the members' own records, and the series may have further members that aren't given here. A pair of members is compared in the methods that have both. The methods disagree on it if two put it in opposite orders, each by more than any stated margin, and it's otherwise too close to tell if one is within that margin. Signs are counted likewise. A percentage is null where the mean size is within the margin. Agreement between methods doesn't show that they're right.", "quantities": [{"quantity": "the monoclinic (P2₁/c) phase's energy over that of the polar phase in the film's named orientation, in meV per formula unit", "methods_and_checks": ["DFT, from structures that the learned potential PET-MAD proposed. Each semilocal functional has its own relaxations, and any other method is a single point on those of r²SCAN+rVV10. A film is a bulk cell, strained from its own composition's stress-free polar phase. This phase takes its lowest orientation on that plane in r²SCAN+rVV10, while the polar one that it's set against isn't turned. The other methods mostly keep that orientation, which needn't be their lowest. The nearest checks against measurements follow, for r²SCAN+rVV10. The tetragonal phase's energy over the monoclinic's at 0 K, against the heats of that change in hot HfO2 and ZrO2: 28% too high on 2 values (mark 30%); the change is 98% off. This missed our marks. Whether the dopants with which one lab found a high remanent polarisation (Y, La, Sr, Ba, Nd, Sm and Er) favour polar over monoclinic HfO2, at 6.25%, more than those with a low one (Al, Ga, In, Mg, Co and Ni): 42 of 42 pairs go the right way. This met our marks. The order within either group wasn't tested. Which way HfO2's phases move with more Y, Sr, Ba, Mg or Ce, against experiment: 5 of 6 go the right way. This met our marks. The wrong one is Mg's."], "members": [{"member": "Hf0.5Zr0.5O2", "r²SCAN+rVV10": -32.4, "r²SCAN": -45.9, "PBEsol": -48.0, "LDA": -37.0, "HSE06": -54.3}, {"member": "HfO2", "r²SCAN+rVV10": -38.9, "r²SCAN": -52.9, "PBEsol": -53.3, "LDA": -43.6, "HSE06": -57.6}, {"member": "ZrO2", "r²SCAN+rVV10": -28.0, "r²SCAN": -41.3, "PBEsol": -44.7, "LDA": -32.7, "HSE06": -51.5}], "agreement": {"margin": 2.0, "all methods": {"on_each_member's_sign": {"agree": 3, "disagree": 0}, "on_each_pair's_order": {"agree": 3, "disagree": 0}}, "r²SCAN against r²SCAN+rVV10": {"on_each_member's_sign": {"agree": 3, "disagree": 0}, "on_each_pair's_order": {"agree": 3, "disagree": 0}, "mean_difference": -13.6, "mean_absolute_difference_as_percent_of_the_mean_size": 41.1, "mean_absolute_difference_in_changes_between_members_as_percent_of_their_mean_size": 6.4}, "PBEsol against r²SCAN+rVV10": {"on_each_member's_sign": {"agree": 3, "disagree": 0}, "on_each_pair's_order": {"agree": 3, "disagree": 0}, "mean_difference": -15.6, "mean_absolute_difference_as_percent_of_the_mean_size": 47.0, "mean_absolute_difference_in_changes_between_members_as_percent_of_their_mean_size": 21.1}, "LDA against r²SCAN+rVV10": {"on_each_member's_sign": {"agree": 3, "disagree": 0}, "on_each_pair's_order": {"agree": 3, "disagree": 0}, "mean_difference": -4.67, "mean_absolute_difference_as_percent_of_the_mean_size": 14.1, "mean_absolute_difference_in_changes_between_members_as_percent_of_their_mean_size": 0.9}, "HSE06 against r²SCAN+rVV10": {"on_each_member's_sign": {"agree": 3, "disagree": 0}, "on_each_pair's_order": {"agree": 3, "disagree": 0}, "mean_difference": -21.4, "mean_absolute_difference_as_percent_of_the_mean_size": 64.6, "mean_absolute_difference_in_changes_between_members_as_percent_of_their_mean_size": 44.0}}}, {"quantity": "the tetragonal (P4₂/nmc) phase's energy over that of the polar phase in the film's named orientation, in meV per formula unit", "methods_and_checks": ["DFT, from structures that the learned potential PET-MAD proposed. Each semilocal functional has its own relaxations, and any other method is a single point on those of r²SCAN+rVV10. A film is a bulk cell, strained from its own composition's stress-free polar phase. This phase takes its lowest orientation on that plane in r²SCAN+rVV10, while the polar one that it's set against isn't turned. The other methods mostly keep that orientation, which needn't be their lowest. The nearest checks against measurements follow, for r²SCAN+rVV10. The tetragonal phase's energy over the monoclinic's at 0 K, against the heats of that change in hot HfO2 and ZrO2: 28% too high on 2 values (mark 30%); the change is 98% off. This missed our marks. Whether the dopants with which one lab found a high remanent polarisation (Y, La, Sr, Ba, Nd, Sm and Er) favour polar over monoclinic HfO2, at 6.25%, more than those with a low one (Al, Ga, In, Mg, Co and Ni): 42 of 42 pairs go the right way. This met our marks. The order within either group wasn't tested. Which way HfO2's phases move with more Y, Sr, Ba, Mg or Ce, against experiment: 5 of 6 go the right way. This met our marks. The wrong one is Mg's."], "members": [{"member": "Hf0.5Zr0.5O2", "r²SCAN+rVV10": 43.5, "r²SCAN": 45.4, "PBEsol": 41.8, "LDA": 33.6, "HSE06": 44.0}, {"member": "HfO2", "note": "Its own record lists a doubt. The cell that is listed as tetragonal is so only on average. It has distorted with the cell's own period, and only 18% of the Hf and Zr that could have eight bonds keep them. An undistorted tetragonal phase would lie higher.", "r²SCAN+rVV10": 61.6, "r²SCAN": 60.6, "PBEsol": 55.8, "LDA": 54.8, "HSE06": 56.3}, {"member": "ZrO2", "r²SCAN+rVV10": 22.3, "r²SCAN": 25.7, "PBEsol": 23.0, "LDA": 11.1, "HSE06": 27.8}], "agreement": {"margin": 2.0, "all methods": {"on_each_member's_sign": {"agree": 3, "disagree": 0}, "on_each_pair's_order": {"agree": 3, "disagree": 0}}, "r²SCAN against r²SCAN+rVV10": {"on_each_member's_sign": {"agree": 3, "disagree": 0}, "on_each_pair's_order": {"agree": 3, "disagree": 0}, "mean_difference": 1.43, "mean_absolute_difference_as_percent_of_the_mean_size": 4.9, "mean_absolute_difference_in_changes_between_members_as_percent_of_their_mean_size": 11.2}, "PBEsol against r²SCAN+rVV10": {"on_each_member's_sign": {"agree": 3, "disagree": 0}, "on_each_pair's_order": {"agree": 3, "disagree": 0}, "mean_difference": -2.27, "mean_absolute_difference_as_percent_of_the_mean_size": 6.4, "mean_absolute_difference_in_changes_between_members_as_percent_of_their_mean_size": 16.5}, "LDA against r²SCAN+rVV10": {"on_each_member's_sign": {"agree": 3, "disagree": 0}, "on_each_pair's_order": {"agree": 3, "disagree": 0}, "mean_difference": -9.3, "mean_absolute_difference_as_percent_of_the_mean_size": 21.9, "mean_absolute_difference_in_changes_between_members_as_percent_of_their_mean_size": 11.2}, "HSE06 against r²SCAN+rVV10": {"on_each_member's_sign": {"agree": 3, "disagree": 0}, "on_each_pair's_order": {"agree": 3, "disagree": 0}, "mean_difference": 0.233, "mean_absolute_difference_as_percent_of_the_mean_size": 8.9, "mean_absolute_difference_in_changes_between_members_as_percent_of_their_mean_size": 27.5}}}, {"quantity": "the best-oriented polar phase's energy over that of the polar phase in the film's named orientation, in meV per formula unit", "methods_and_checks": ["DFT, from structures that the learned potential PET-MAD proposed. Each semilocal functional has its own relaxations, and any other method is a single point on those of r²SCAN+rVV10. A film is a bulk cell, strained from its own composition's stress-free polar phase. This phase takes its lowest orientation on that plane in r²SCAN+rVV10, while the polar one that it's set against isn't turned. The other methods mostly keep that orientation, which needn't be their lowest. The nearest checks against measurements follow, for r²SCAN+rVV10. The tetragonal phase's energy over the monoclinic's at 0 K, against the heats of that change in hot HfO2 and ZrO2: 28% too high on 2 values (mark 30%); the change is 98% off. This missed our marks. Whether the dopants with which one lab found a high remanent polarisation (Y, La, Sr, Ba, Nd, Sm and Er) favour polar over monoclinic HfO2, at 6.25%, more than those with a low one (Al, Ga, In, Mg, Co and Ni): 42 of 42 pairs go the right way. This met our marks. The order within either group wasn't tested. Which way HfO2's phases move with more Y, Sr, Ba, Mg or Ce, against experiment: 5 of 6 go the right way. This met our marks. The wrong one is Mg's."], "members": [{"member": "Hf0.5Zr0.5O2", "r²SCAN+rVV10": 0.0, "r²SCAN": 0.0, "PBEsol": 0.0, "LDA": 0.0, "HSE06": 0.0}, {"member": "HfO2", "r²SCAN+rVV10": 0.0, "r²SCAN": 0.0, "PBEsol": 0.0, "LDA": 0.0, "HSE06": 0.0}, {"member": "ZrO2", "r²SCAN+rVV10": 0.0, "r²SCAN": 0.0, "PBEsol": 0.0, "LDA": 0.0, "HSE06": 0.0}], "agreement": {"margin": 2.0, "all methods": {"on_each_member's_sign": {"agree": 0, "disagree": 0, "too_close_to_tell": 3}, "on_each_pair's_order": {"agree": 0, "disagree": 0, "too_close_to_tell": 3}}, "r²SCAN against r²SCAN+rVV10": {"on_each_member's_sign": {"agree": 0, "disagree": 0, "too_close_to_tell": 3}, "on_each_pair's_order": {"agree": 0, "disagree": 0, "too_close_to_tell": 3}, "mean_difference": 0.0, "mean_absolute_difference_as_percent_of_the_mean_size": null, "mean_absolute_difference_in_changes_between_members_as_percent_of_their_mean_size": null}, "PBEsol against r²SCAN+rVV10": {"on_each_member's_sign": {"agree": 0, "disagree": 0, "too_close_to_tell": 3}, "on_each_pair's_order": {"agree": 0, "disagree": 0, "too_close_to_tell": 3}, "mean_difference": 0.0, "mean_absolute_difference_as_percent_of_the_mean_size": null, "mean_absolute_difference_in_changes_between_members_as_percent_of_their_mean_size": null}, "LDA against r²SCAN+rVV10": {"on_each_member's_sign": {"agree": 0, "disagree": 0, "too_close_to_tell": 3}, "on_each_pair's_order": {"agree": 0, "disagree": 0, "too_close_to_tell": 3}, "mean_difference": 0.0, "mean_absolute_difference_as_percent_of_the_mean_size": null, "mean_absolute_difference_in_changes_between_members_as_percent_of_their_mean_size": null}, "HSE06 against r²SCAN+rVV10": {"on_each_member's_sign": {"agree": 0, "disagree": 0, "too_close_to_tell": 3}, "on_each_pair's_order": {"agree": 0, "disagree": 0, "too_close_to_tell": 3}, "mean_difference": 0.0, "mean_absolute_difference_as_percent_of_the_mean_size": null, "mean_absolute_difference_in_changes_between_members_as_percent_of_their_mean_size": null}}}, {"quantity": "the polar phase's gap, in eV", "methods_and_checks": ["DFT, from structures that the learned potential PET-MAD proposed. Each semilocal functional has its own relaxations, and any other method is a single point on those of r²SCAN+rVV10. A film is a bulk cell, strained from its own composition's stress-free polar phase. The gap counts a defect's level. The nearest checks against measurements follow. The HSE06 gap, against a film of Hf0.5Zr0.5O2: 6% too high on 1 value (mark 10%). This met our marks."], "members": [{"member": "Hf0.5Zr0.5O2", "r²SCAN+rVV10": 4.1, "r²SCAN": 4.17, "PBEsol": 3.67, "LDA": 3.65, "HSE06": 5.26}, {"member": "HfO2", "r²SCAN+rVV10": 4.19, "r²SCAN": 4.28, "PBEsol": 3.77, "LDA": 3.73, "HSE06": 5.37}, {"member": "ZrO2", "r²SCAN+rVV10": 4.0, "r²SCAN": 4.06, "PBEsol": 3.59, "LDA": 3.56, "HSE06": 5.14}], "agreement": {"margin": 0.03, "all methods": {"on_each_member's_sign": {"agree": 3, "disagree": 0}, "on_each_pair's_order": {"agree": 3, "disagree": 0}}, "r²SCAN against r²SCAN+rVV10": {"on_each_member's_sign": {"agree": 3, "disagree": 0}, "on_each_pair's_order": {"agree": 3, "disagree": 0}, "mean_difference": 0.0733, "mean_absolute_difference_as_percent_of_the_mean_size": 1.8, "mean_absolute_difference_in_changes_between_members_as_percent_of_their_mean_size": 15.8}, "PBEsol against r²SCAN+rVV10": {"on_each_member's_sign": {"agree": 3, "disagree": 0}, "on_each_pair's_order": {"agree": 3, "disagree": 0}, "mean_difference": -0.42, "mean_absolute_difference_as_percent_of_the_mean_size": 10.3, "mean_absolute_difference_in_changes_between_members_as_percent_of_their_mean_size": 10.5}, "LDA against r²SCAN+rVV10": {"on_each_member's_sign": {"agree": 3, "disagree": 0}, "on_each_pair's_order": {"agree": 3, "disagree": 0}, "mean_difference": -0.45, "mean_absolute_difference_as_percent_of_the_mean_size": 11.0, "mean_absolute_difference_in_changes_between_members_as_percent_of_their_mean_size": 10.5}, "HSE06 against r²SCAN+rVV10": {"on_each_member's_sign": {"agree": 3, "disagree": 0}, "on_each_pair's_order": {"agree": 3, "disagree": 0}, "mean_difference": 1.16, "mean_absolute_difference_as_percent_of_the_mean_size": 28.3, "mean_absolute_difference_in_changes_between_members_as_percent_of_their_mean_size": 21.1}}}, {"quantity": "the barrier to uniform reversal by the tetragonal structure, in meV per formula unit", "methods_and_checks": ["DFT, from structures that the learned potential PET-MAD proposed. Each semilocal functional has its own relaxations, and any other method is a single point on those of r²SCAN+rVV10. A film is a bulk cell, strained from its own composition's stress-free polar phase. A barrier is its top over the starting state, so it leaves out the larger climb from any lower structure on the way. Barriers have no measured values. The nearest checks against measurements follow, for r²SCAN+rVV10. The steepest slope of a uniform reversal's energy against its polarisation, on the route where it's least, against the coercive fields along c of (111) HfO2 films with Ce, Y or Zr: 7.7 times as large on 5 values (mark 50%). This missed our marks. Films switch by nuclei and moving walls."], "members": [{"member": "Hf0.5Zr0.5O2", "r²SCAN+rVV10": 51.3, "r²SCAN": 50.3, "PBEsol": 48.9, "LDA": 45.9, "HSE06": 48.6}, {"member": "HfO2", "r²SCAN+rVV10": 70.6, "r²SCAN": 70.1, "PBEsol": 67.6, "LDA": 67.0, "HSE06": 64.9}, {"member": "ZrO2", "r²SCAN+rVV10": 32.5, "r²SCAN": 32.4, "PBEsol": 32.1, "LDA": 28.5, "HSE06": 32.2}], "agreement": {"margin": 2.0, "all methods": {"on_each_member's_sign": {"agree": 3, "disagree": 0}, "on_each_pair's_order": {"agree": 3, "disagree": 0}}, "r²SCAN against r²SCAN+rVV10": {"on_each_member's_sign": {"agree": 3, "disagree": 0}, "on_each_pair's_order": {"agree": 3, "disagree": 0}, "mean_difference": -0.533, "mean_absolute_difference_as_percent_of_the_mean_size": 1.0, "mean_absolute_difference_in_changes_between_members_as_percent_of_their_mean_size": 2.4}, "PBEsol against r²SCAN+rVV10": {"on_each_member's_sign": {"agree": 3, "disagree": 0}, "on_each_pair's_order": {"agree": 3, "disagree": 0}, "mean_difference": -1.93, "mean_absolute_difference_as_percent_of_the_mean_size": 3.8, "mean_absolute_difference_in_changes_between_members_as_percent_of_their_mean_size": 6.8}, "LDA against r²SCAN+rVV10": {"on_each_member's_sign": {"agree": 3, "disagree": 0}, "on_each_pair's_order": {"agree": 3, "disagree": 0}, "mean_difference": -4.33, "mean_absolute_difference_as_percent_of_the_mean_size": 8.4, "mean_absolute_difference_in_changes_between_members_as_percent_of_their_mean_size": 4.7}, "HSE06 against r²SCAN+rVV10": {"on_each_member's_sign": {"agree": 3, "disagree": 0}, "on_each_pair's_order": {"agree": 3, "disagree": 0}, "mean_difference": -2.9, "mean_absolute_difference_as_percent_of_the_mean_size": 5.6, "mean_absolute_difference_in_changes_between_members_as_percent_of_their_mean_size": 14.2}}}, {"quantity": "the barrier to uniform reversal across the cation planes, in meV per formula unit", "methods_and_checks": ["DFT, from structures that the learned potential PET-MAD proposed. Each semilocal functional has its own relaxations, and any other method is a single point on those of r²SCAN+rVV10. A film is a bulk cell, strained from its own composition's stress-free polar phase. A barrier is its top over the starting state, so it leaves out the larger climb from any lower structure on the way. Barriers have no measured values. The nearest checks against measurements follow, for r²SCAN+rVV10. The steepest slope of a uniform reversal's energy against its polarisation, on the route where it's least, against the coercive fields along c of (111) HfO2 films with Ce, Y or Zr: 7.7 times as large on 5 values (mark 50%). This missed our marks. Films switch by nuclei and moving walls."], "members": [{"member": "Hf0.5Zr0.5O2", "r²SCAN+rVV10": 145.9, "r²SCAN": 157.2, "PBEsol": 148.3, "LDA": 146.2, "HSE06": 173.3}, {"member": "HfO2", "r²SCAN+rVV10": 162.1, "r²SCAN": 173.7, "PBEsol": 163.5, "LDA": 161.1, "HSE06": 188.7}, {"member": "ZrO2", "r²SCAN+rVV10": 127.2, "r²SCAN": 138.6, "PBEsol": 131.5, "LDA": 128.8, "HSE06": 157.5}], "agreement": {"margin": 2.0, "all methods": {"on_each_member's_sign": {"agree": 3, "disagree": 0}, "on_each_pair's_order": {"agree": 3, "disagree": 0}}, "r²SCAN against r²SCAN+rVV10": {"on_each_member's_sign": {"agree": 3, "disagree": 0}, "on_each_pair's_order": {"agree": 3, "disagree": 0}, "mean_difference": 11.4, "mean_absolute_difference_as_percent_of_the_mean_size": 7.9, "mean_absolute_difference_in_changes_between_members_as_percent_of_their_mean_size": 0.9}, "PBEsol against r²SCAN+rVV10": {"on_each_member's_sign": {"agree": 3, "disagree": 0}, "on_each_pair's_order": {"agree": 3, "disagree": 0}, "mean_difference": 2.7, "mean_absolute_difference_as_percent_of_the_mean_size": 1.9, "mean_absolute_difference_in_changes_between_members_as_percent_of_their_mean_size": 8.3}, "LDA against r²SCAN+rVV10": {"on_each_member's_sign": {"agree": 3, "disagree": 0}, "on_each_pair's_order": {"agree": 3, "disagree": 0}, "mean_difference": 0.3, "mean_absolute_difference_as_percent_of_the_mean_size": 0.7, "mean_absolute_difference_in_changes_between_members_as_percent_of_their_mean_size": 7.4}, "HSE06 against r²SCAN+rVV10": {"on_each_member's_sign": {"agree": 3, "disagree": 0}, "on_each_pair's_order": {"agree": 3, "disagree": 0}, "mean_difference": 28.1, "mean_absolute_difference_as_percent_of_the_mean_size": 19.4, "mean_absolute_difference_in_changes_between_members_as_percent_of_their_mean_size": 10.6}}}, {"quantity": "the barrier on the lowest free path found, in meV per formula unit", "methods_and_checks": ["DFT, from structures that the learned potential PET-MAD proposed. Each semilocal functional has its own relaxations, and any other method is a single point on those of r²SCAN+rVV10. A film is a bulk cell, strained from its own composition's stress-free polar phase. A barrier is its top over the starting state, so it leaves out the larger climb from any lower structure on the way. On a free path the rows of atoms needn't reverse in step, so its barrier depends on the cell's size. The main method is r²SCAN+rVV10. The other methods have only the saddle that is highest in the main one. Barriers have no measured values. The nearest checks against measurements follow, for r²SCAN+rVV10. The steepest slope of a uniform reversal's energy against its polarisation, on the route where it's least, against the coercive fields along c of (111) HfO2 films with Ce, Y or Zr: 7.7 times as large on 5 values (mark 50%). This missed our marks. Films switch by nuclei and moving walls."], "members": [{"member": "Hf0.5Zr0.5O2", "note": "Its own record lists a doubt. In PET-MAD the free path passes through a structure 45 meV per formula unit below both polar states. The barrier that is given counts from the start, and the climb out of that structure is larger.", "r²SCAN+rVV10": 32.4, "r²SCAN": 32.7, "PBEsol": 29.8, "LDA": 32.5, "HSE06": 34.4}, {"member": "HfO2", "note": "Its own record lists a doubt. In PET-MAD the free path passes through a structure 53 meV per formula unit below both polar states. The barrier that is given counts from the start, and the climb out of that structure is larger.", "r²SCAN+rVV10": 33.5, "r²SCAN": 33.4, "PBEsol": 30.8, "LDA": 33.2, "HSE06": 35.4}, {"member": "ZrO2", "note": "Its own record lists a doubt. In PET-MAD the free path passes through a structure 39 meV per formula unit below both polar states. The barrier that is given counts from the start, and the climb out of that structure is larger.", "r²SCAN+rVV10": 29.9, "r²SCAN": 30.5, "PBEsol": 27.7, "LDA": 30.1, "HSE06": 33.1}], "agreement": {"margin": 2.0, "all methods": {"on_each_member's_sign": {"agree": 3, "disagree": 0}, "on_each_pair's_order": {"agree": 1, "disagree": 0, "too_close_to_tell": 2}}, "r²SCAN against r²SCAN+rVV10": {"on_each_member's_sign": {"agree": 3, "disagree": 0}, "on_each_pair's_order": {"agree": 2, "disagree": 0, "too_close_to_tell": 1}, "mean_difference": 0.267, "mean_absolute_difference_as_percent_of_the_mean_size": 1.0, "mean_absolute_difference_in_changes_between_members_as_percent_of_their_mean_size": 19.4}, "PBEsol against r²SCAN+rVV10": {"on_each_member's_sign": {"agree": 3, "disagree": 0}, "on_each_pair's_order": {"agree": 2, "disagree": 0, "too_close_to_tell": 1}, "mean_difference": -2.5, "mean_absolute_difference_as_percent_of_the_mean_size": 7.8, "mean_absolute_difference_in_changes_between_members_as_percent_of_their_mean_size": 13.9}, "LDA against r²SCAN+rVV10": {"on_each_member's_sign": {"agree": 3, "disagree": 0}, "on_each_pair's_order": {"agree": 2, "disagree": 0, "too_close_to_tell": 1}, "mean_difference": 0.0, "mean_absolute_difference_as_percent_of_the_mean_size": 0.6, "mean_absolute_difference_in_changes_between_members_as_percent_of_their_mean_size": 13.9}, "HSE06 against r²SCAN+rVV10": {"on_each_member's_sign": {"agree": 3, "disagree": 0}, "on_each_pair's_order": {"agree": 1, "disagree": 0, "too_close_to_tell": 2}, "mean_difference": 2.37, "mean_absolute_difference_as_percent_of_the_mean_size": 7.4, "mean_absolute_difference_in_changes_between_members_as_percent_of_their_mean_size": 36.1}}}, {"quantity": "the polarisation that reverses by the tetragonal structure, in μC/cm²", "methods_and_checks": ["DFT, from structures that the learned potential PET-MAD proposed. Each semilocal functional has its own relaxations, and any other method is a single point on those of r²SCAN+rVV10. A film is a bulk cell, strained from its own composition's stress-free polar phase. The nearest checks against measurements follow, for r²SCAN+rVV10. The polarisation by the tetragonal route, against spontaneous ones inferred from Y-doped HfO2 films: 12% off on 3 values (mark 20%). This met our marks. That polarisation, against √3 times the remanent one of (111) HfO2 films with Ce, Y or Zr: 2.1 times as large on 5 values (mark 20%); the changes are 46% off; 2 of 2 go the right way. This missed our marks. A remanent value counts only the part of a film that is polar and switches."], "members": [{"member": "Hf0.5Zr0.5O2", "r²SCAN+rVV10": 49.7, "r²SCAN": 48.0, "PBEsol": 50.3, "LDA": 52.2}, {"member": "HfO2", "r²SCAN+rVV10": 50.2, "r²SCAN": 48.4, "PBEsol": 50.6, "LDA": 52.8}, {"member": "ZrO2", "r²SCAN+rVV10": 49.4, "r²SCAN": 47.5, "PBEsol": 50.1, "LDA": 51.7}], "agreement": {"margin": 0.3, "all methods": {"on_each_member's_sign": {"agree": 3, "disagree": 0}, "on_each_pair's_order": {"agree": 1, "disagree": 0, "too_close_to_tell": 2}}, "r²SCAN against r²SCAN+rVV10": {"on_each_member's_sign": {"agree": 3, "disagree": 0}, "on_each_pair's_order": {"agree": 2, "disagree": 0, "too_close_to_tell": 1}, "mean_difference": -1.8, "mean_absolute_difference_as_percent_of_the_mean_size": 3.6, "mean_absolute_difference_in_changes_between_members_as_percent_of_their_mean_size": 25.0}, "PBEsol against r²SCAN+rVV10": {"on_each_member's_sign": {"agree": 3, "disagree": 0}, "on_each_pair's_order": {"agree": 1, "disagree": 0, "too_close_to_tell": 2}, "mean_difference": 0.567, "mean_absolute_difference_as_percent_of_the_mean_size": 1.1, "mean_absolute_difference_in_changes_between_members_as_percent_of_their_mean_size": 37.5}, "LDA against r²SCAN+rVV10": {"on_each_member's_sign": {"agree": 3, "disagree": 0}, "on_each_pair's_order": {"agree": 2, "disagree": 0, "too_close_to_tell": 1}, "mean_difference": 2.47, "mean_absolute_difference_as_percent_of_the_mean_size": 5.0, "mean_absolute_difference_in_changes_between_members_as_percent_of_their_mean_size": 37.5}}}, {"quantity": "the polarisation that reverses across the cation planes, in μC/cm²", "methods_and_checks": ["DFT, from structures that the learned potential PET-MAD proposed. Each semilocal functional has its own relaxations, and any other method is a single point on those of r²SCAN+rVV10. A film is a bulk cell, strained from its own composition's stress-free polar phase. The nearest checks against measurements follow, for r²SCAN+rVV10. The polarisation by the tetragonal route, against spontaneous ones inferred from Y-doped HfO2 films: 12% off on 3 values (mark 20%). This met our marks. That polarisation, against √3 times the remanent one of (111) HfO2 films with Ce, Y or Zr: 2.1 times as large on 5 values (mark 20%); the changes are 46% off; 2 of 2 go the right way. This missed our marks. A remanent value counts only the part of a film that is polar and switches."], "members": [{"member": "Hf0.5Zr0.5O2", "r²SCAN+rVV10": 66.3, "r²SCAN": 67.5, "PBEsol": 66.0, "LDA": 66.0}, {"member": "HfO2", "r²SCAN+rVV10": 66.8, "r²SCAN": 68.0, "PBEsol": 66.5, "LDA": 66.3}, {"member": "ZrO2", "r²SCAN+rVV10": 65.6, "r²SCAN": 66.9, "PBEsol": 65.4, "LDA": 65.5}], "agreement": {"margin": 0.3, "all methods": {"on_each_member's_sign": {"agree": 3, "disagree": 0}, "on_each_pair's_order": {"agree": 2, "disagree": 0, "too_close_to_tell": 1}}, "r²SCAN against r²SCAN+rVV10": {"on_each_member's_sign": {"agree": 3, "disagree": 0}, "on_each_pair's_order": {"agree": 3, "disagree": 0}, "mean_difference": 1.23, "mean_absolute_difference_as_percent_of_the_mean_size": 1.9, "mean_absolute_difference_in_changes_between_members_as_percent_of_their_mean_size": 8.3}, "PBEsol against r²SCAN+rVV10": {"on_each_member's_sign": {"agree": 3, "disagree": 0}, "on_each_pair's_order": {"agree": 3, "disagree": 0}, "mean_difference": -0.267, "mean_absolute_difference_as_percent_of_the_mean_size": 0.4, "mean_absolute_difference_in_changes_between_members_as_percent_of_their_mean_size": 8.3}, "LDA against r²SCAN+rVV10": {"on_each_member's_sign": {"agree": 3, "disagree": 0}, "on_each_pair's_order": {"agree": 2, "disagree": 0, "too_close_to_tell": 1}, "mean_difference": -0.3, "mean_absolute_difference_as_percent_of_the_mean_size": 0.5, "mean_absolute_difference_in_changes_between_members_as_percent_of_their_mean_size": 33.3}}}]}